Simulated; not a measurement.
{"formula": "Sc2O3", "space_group": "Ia-3", "property": "core-level shift in X-ray photoemission", "of": {"line": "Sc 2p", "reference": "scandium, in space group 194"}, "method": {"name": "r²SCAN without spin–orbit coupling, with a core electron taken out of one atom in a supercell of 40 atoms, and the valence electrons relaxed (ΔSCF). Our own script subtracts the reference crystal's result", "program": "VASP 6.6.1, with our DFT code and pydefect 0.10.1 for a charged supercell's images", "known_error": "In our tests on 16 lines of oxides with a gap, 11 shifts were 0.4 to 1.5 eV above the measured ones, by 1.1 on average, and the others, which were Ti's and those of the narrow-gap Bi₂O₂Se, were up to 0.8 below them."}, "notes": ["The hole leaves the supercell charged. The screening part includes a correction of +0.63 eV for its periodic images, with the electrons' permittivity of 4.3 that our DFT code gives in r²SCAN.", "Counted from the valence band's top, as the known error's measurements of such crystals are too, a shift tells as much of that top as of the atom's charge. Counted from the Fermi level, as most spectra are, the line would lie higher by up to that top's real distance from the conduction band. The top is r²SCAN's, whose error differs between kinds of state, so a small shift between two crystals with unlike tops may be the functional's.", "The sites of Sc are numbered as the structure lists them, and a value without a site is the mean over its atoms.", "A positive shift is a higher binding energy than the reference's. The initial-state part is from the level's depth in the ground state, and the screening part is positive where the hole is screened less well than in the reference. Satellites, vibrations and surfaces are left out.", "The level's depth is from the crystal's own cell, and the screening part from two runs of the supercell with the same settings, with the hole and without. There the hole's atom is a species of its own, and the others may have softer PAW files.", "The reference was calculated at its measured structure.", "The remaining notes are on the crystal's structure and ground state.", "The gap in r²SCAN is typically 20 to 30% too narrow, by our tests."], "caution": "The crystal's structure or ground state is in some doubt; see the notes after the results.", "structure": {"cell": {"a": 9.836}, "sites": [["Sc", "8a", 0, 0, 0], ["Sc", "24d", 0.2859, 0, 0.25], ["O", "48e", 0.0955, 0.1415, 0.6312]], "relaxed_in": "r²SCAN", "starting_structure": "a measured one from the Crystallography Open Database"}, "values": {"binding_energy_from_the_valence_band_top_eV": 398.38, "binding_energy_shift_eV": 0.08, "initial_state_part_eV": -2.62, "screening_part_eV": 2.69, "binding_energy_from_the_valence_band_top_by_site_eV": {"Sc1": 398.45, "Sc2": 398.36}, "binding_energy_shift_by_site_eV": {"Sc1": 0.15, "Sc2": 0.06}, "initial_state_part_by_site_eV": {"Sc1": -2.57, "Sc2": -2.63}, "screening_part_by_site_eV": {"Sc1": 2.72, "Sc2": 2.69}, "counted_from": "the valence band's top", "reference_counted_from": "the Fermi level"}, "ground_state": {"method": "r²SCAN", "program": "our DFT code", "energy_above_hull_meV_per_atom": 0, "magnetic_order": "none"}, "notes_on_the_results": {"notes": ["The remaining notes are on the crystal's structure and ground state.", "Only estimates put some other structures of this formula higher, so one may still be lower. They rest partly on a stored DFT result in ABINIT's r²SCAN, shifted by a fit to the scale of our DFT code's r²SCAN, and partly on a structure that a learned potential relaxed, and DFT didn't."]}, "run_times": {"this_property": ["Our DFT code, r²SCAN DFPT permittivity and Born charges with their ground state (40 atoms, 3×3×3 k-mesh, 3×3×3 k-mesh for the density and further k-points of its own for the field's response): 25 s on 16 vCPUs (AMD EPYC).", "pydefect, image-charge correction: 1 s on 4 vCPUs (AMD EPYC).", "Its runs, timed or not, include those on its reference."]}}